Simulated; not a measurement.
{"material": "amorphous SiO₂/largely crystalline HfO₂ with an oxide layer of 75% Ra and 25% Y", "family": "dipole layers between amorphous silica and largely crystalline hafnia", "design": {"dopant": "Ra", "codopant": "Y", "share": 25}, "added_cations_1e14_per_cm2": {"Ra": 5.44, "Y": 1.81}, "method": "Learned potentials made this structure. NEP89 quenched the two films, and PET-MAD relaxed them, and then, with every mass set to 25 u, melted the middle of the stack at 5000 K, held it at 3200 K for 4.5 ps, cooled it to 1400 K in 9 ps and then to 100 K, and relaxed it. r²SCAN at 500 eV (PAW, Γ point, dipole correction) then relaxed it for up to 12 steps, towards 0.12 eV/Å. Atoms tagged 0 stayed where the potentials put them, and those tagged 2 moved as one body. The undoped stacks' and crystalline oxides' values were calculated beforehand in the DFT code, with the same PAW files. A threshold shift is the vacuum step of a blank, which is the same stack with a layer of HfO₂, less this stack's.", "check_against_measurements": "This method missed its check: for six elements, differences between mean shifts were 0.32 V off, where 0.25 was allowed and predicting no change gives 0.44. That supports a large change's direction, and not its size. The other quantities are unchecked. No measured shift was compared for Ra. Measured with Y alone, in other stacks: −0.14 V for 0.1 nm of its oxide, and −0.22 V for 0.7 nm (Zheng et al., IEEE Transactions on Electron Devices, 2022).", "limits": "There is no silicon channel, gate metal or fixed charge, and the layer was put at the interface by hand. The potentials have no explicit long-range electrostatics. PET-MAD's energies favour large dipoles more than r²SCAN's do, so it probably exaggerates differences between layers. The slab's free faces can set its gap. The melt's height is fixed by an assumed volume for each oxide, which the added thickness mostly repeats.", "note": "This is one small glass. Its step scatters from glass to glass by 0.6 to 1.2 V, depending on the layer, so only the mean of many is a prediction. A state's shares are as the DFT code divides it among the atoms, and another division would give other shares.", "zero_of_the_shifts": "The blank only adds HfO₂ to HfO₂, which should shift nothing, yet its vacuum step lies 0.26 ± 0.05 V from that of the stack with no layer, for an unknown cause. So the zero of these shifts is unsure by about that much, and those from the blank were mostly more negative than the measured ones.", "threshold_shift_of_all_cells_V": {"mean": -0.952, "standard_error": 0.089, "cells": 128, "mean_from_the_stack_with_no_layer": -0.687}, "r2SCAN": {"vacuum_step_hafnia_less_silica_eV": -0.869, "slab_gap_eV": 4.112, "highest_filled_state_shares": {"Si": 0.0, "O": 0.95, "Hf": 0.03, "Y": 0.0, "Ra": 0.02}, "lowest_empty_state_shares": {"Si": 0.0, "O": 0.4, "Hf": 0.6, "Y": 0.0, "Ra": 0.0}, "threshold_shift_V": -1.043, "largest_force_left_eV_per_angstrom": 0.086, "dopants": {"Ra": {"effective_coordination_number": 5.4, "oxygen_bond_angstrom": 2.76, "share_of_its_oxygens_on_Si": 0.38, "share_of_its_oxygens_on_Hf": 0.62}, "Y": {"effective_coordination_number": 5.36, "oxygen_bond_angstrom": 2.23, "share_of_its_oxygens_on_Si": 0.45, "share_of_its_oxygens_on_Hf": 0.55}}, "Si_O_Si_bridges": 44, "oxygens_on_one_Si": 8, "O_O_bonds": 0}, "structure_from_the_learned_potentials": {"cell_angstrom": [10.5, 10.5, 30.0], "elements": "Si Si O O O O Si Si O Si Si Si O O Si O O O O O Si Si Si O Si Si O O Si Si O Si O O O O O Si Si O O O O O O O O O O O Si O Si O O O Si O O O Si O O O O O O O O Si Si O O O O O O O O Hf Hf O Hf Hf O O Hf O O Hf Hf O O O Hf O O O O O O O Hf O O Hf Hf Hf Hf O O Hf Hf O O O Hf Hf O O O O O O Hf O O Hf Hf O O O O Hf O O Hf O O O Hf O Hf O Y O Ra Ra Ra O O O O O O Ra Ra Ra O Y O", "tags": "01010001011101111101010101100000111011110001101110110101101000011001101012222211222222211221121212121111111222211221222111212212121221111122111111111111111111111", "positions_angstrom": [[0.085, 1.847, 6.446], [1.047, 8.1, 9.409], [5.733, 1.923, 9.109], [4.372, 0.98, 11.208], [9.48, 2.924, 5.815], [9.494, 8.159, 6.386], [8.336, 3.964, 6.442], [1.754, 8.584, 12.362], [6.788, 7.422, 6.156], [3.337, 2.268, 11.408], [5.843, 1.345, 10.622], [1.355, 1.016, 13.13], [6.843, 3.628, 5.867], [3.788, 3.122, 12.648], [4.785, 7.873, 11.738], [1.865, 1.587, 11.691], [4.943, 6.392, 12.538], [10.435, 1.746, 13.537], [8.656, 5.58, 6.337], [6.325, 6.654, 14.967], [0.212, 9.227, 6.737], [9.34, 4.905, 11.198], [4.4, 2.756, 8.714], [8.397, 4.138, 12.252], [8.275, 7.118, 6.818], [8.876, 7.448, 9.814], [1.232, 8.765, 10.858], [4.267, 8.167, 5.375], [3.259, 9.254, 6.125], [3.869, 7.798, 8.493], [1.657, 8.867, 6.014], [5.261, 3.991, 6.128], [7.776, 2.241, 13.86], [8.801, 9.002, 10.35], [9.587, 6.074, 14.209], [4.216, 2.88, 5.503], [3.364, 8.531, 12.361], [8.938, 1.069, 13.643], [5.369, 5.734, 14.004], [3.516, 3.13, 10.023], [1.594, 2.156, 5.897], [10.28, 0.24, 6.25], [2.362, 7.375, 8.921], [4.614, 7.831, 10.047], [1.186, 7.36, 13.24], [8.092, 7.309, 8.438], [8.819, 1.354, 9.719], [2.388, 1.22, 14.332], [6.461, 2.486, 11.613], [3.715, 9.208, 7.695], [7.13, 3.338, 12.801], [8.442, 6.28, 10.869], [5.203, 6.975, 6.054], [6.224, 4.323, 13.691], [8.313, 3.641, 8.022], [6.759, 0.044, 10.526], [8.363, 0.073, 10.623], [0.012, 2.103, 8.048], [10.399, 6.989, 9.527], [4.516, 6.73, 7.494], [3.172, 1.799, 6.174], [5.078, 5.465, 5.428], [3.427, 1.845, 7.785], [0.217, 5.332, 11.91], [9.725, 3.849, 10.039], [3.462, 0.288, 5.618], [4.916, 3.97, 7.74], [8.829, 0.12, 14.897], [8.75, 0.322, 12.191], [9.313, 2.744, 8.916], [0.476, 5.886, 13.429], [0.502, 9.185, 8.356], [4.286, 9.474, 16.962], [4.327, 4.285, 22.812], [1.85, 2.53, 24.57], [4.659, 6.035, 24.624], [9.909, 2.528, 24.625], [1.85, 6.032, 24.571], [7.733, 8.696, 16.77], [9.426, 6.319, 19.05], [3.216, 9.532, 23.097], [7.099, 9.534, 24.569], [5.804, 7.781, 24.199], [0.552, 4.277, 24.2], [4.326, 0.783, 22.813], [1.799, 7.783, 22.612], [0.552, 7.779, 24.199], [5.783, 5.469, 20.575], [8.269, 10.015, 20.733], [0.555, 0.778, 24.2], [8.467, 9.531, 23.097], [10.355, 6.021, 17.359], [5.961, 2.867, 20.166], [9.579, 0.78, 22.812], [2.996, 2.6, 17.713], [7.049, 7.778, 22.612], [2.204, 4.064, 19.081], [1.85, 9.53, 24.57], [4.156, 5.295, 14.973], [7.101, 6.034, 24.572], [4.226, 2.151, 16.178], [9.539, 0.624, 18.36], [7.544, 4.245, 20.359], [4.483, 4.006, 18.192], [4.334, 0.743, 19.593], [1.256, 8.265, 20.4], [4.221, 4.252, 20.197], [3.215, 6.034, 23.098], [5.802, 0.781, 24.2], [4.658, 9.531, 24.624], [7.097, 2.53, 24.569], [4.175, 9.237, 18.892], [9.681, 1.031, 20.31], [9.91, 6.029, 24.622], [1.799, 4.282, 22.614], [2.326, 8.356, 18.721], [8.466, 2.528, 23.098], [8.466, 6.029, 23.097], [4.656, 2.535, 24.625], [5.664, 9.262, 20.538], [2.984, 9.451, 20.95], [7.567, 5.036, 18.34], [9.577, 4.277, 22.813], [8.291, 2.374, 20.988], [3.216, 2.534, 23.097], [7.049, 0.781, 22.613], [3.258, 2.647, 21.049], [5.801, 4.283, 24.201], [1.034, 4.353, 20.624], [7.046, 4.283, 22.614], [8.196, 6.119, 21.012], [1.799, 0.784, 22.612], [9.577, 7.78, 22.81], [8.297, 9.472, 18.511], [10.083, 8.366, 18.959], [3.031, 5.707, 20.97], [6.249, 0.752, 20.524], [9.636, 4.324, 19.746], [4.328, 7.783, 22.811], [9.909, 9.529, 24.624], [2.35, 0.889, 20.472], [0.509, 6.361, 20.378], [6.389, 7.366, 20.604], [7.664, 7.588, 19.093], [6.548, 6.928, 17.223], [1.732, 3.344, 16.475], [4.786, 10.305, 14.553], [9.75, 4.084, 15.898], [8.185, 8.18, 13.76], [0.595, 10.144, 20.609], [5.913, 8.766, 12.425], [1.366, 4.87, 14.285], [0.692, 2.297, 20.683], [1.132, 9.887, 13.128], [5.097, 7.405, 18.799], [2.521, 6.141, 17.183], [0.78, 10.082, 16.64], [6.509, 2.601, 17.174], [6.88, 0.464, 18.672], [3.033, 3.442, 14.591], [2.017, 1.014, 18.466]]}, "structure_after_r2SCAN": {"cell_angstrom": [10.5, 10.5, 30.0], "elements": "Si Si O O O O Si Si O Si Si Si O O Si O O O O O Si Si Si O Si Si O O Si Si O Si O O O O O Si Si O O O O O O O O O O O Si O Si O O O Si O O O Si O O O O O O O O Si Si O O O O O O O O Hf Hf O Hf Hf O O Hf O O Hf Hf O O O Hf O O O O O O O Hf O O Hf Hf Hf Hf O O Hf Hf O O O Hf Hf O O O O O O Hf O O Hf Hf O O O O Hf O O Hf O O O Hf O Hf O Y O Ra Ra Ra O O O O O O Ra Ra Ra O Y O", "tags": "01010001011101111101010101100000111011110001101110110101101000011001101012222211222222211221121212121111111222211221222111212212121221111122111111111111111111111", "positions_angstrom": [[0.085, 1.847, 6.446], [1.054, 8.11, 9.399], [5.733, 1.923, 9.109], [4.366, 1.028, 11.202], [9.48, 2.924, 5.815], [9.494, 8.159, 6.386], [8.336, 3.964, 6.442], [1.726, 8.702, 12.293], [6.788, 7.422, 6.156], [3.355, 2.345, 11.362], [5.846, 1.327, 10.61], [1.319, 1.162, 12.989], [6.843, 3.628, 5.867], [3.816, 3.226, 12.57], [4.763, 7.924, 11.699], [1.871, 1.693, 11.554], [4.95, 6.418, 12.398], [10.395, 1.936, 13.251], [8.656, 5.58, 6.337], [6.35, 6.718, 14.762], [0.212, 9.227, 6.737], [9.376, 4.9, 11.164], [4.4, 2.756, 8.714], [8.445, 4.071, 12.173], [8.275, 7.118, 6.818], [8.878, 7.442, 9.818], [1.264, 8.883, 10.774], [4.267, 8.167, 5.375], [3.259, 9.254, 6.125], [3.869, 7.798, 8.493], [1.657, 8.867, 6.014], [5.261, 3.991, 6.128], [7.784, 2.249, 13.855], [8.798, 8.996, 10.35], [9.471, 6.112, 14.002], [4.216, 2.88, 5.503], [3.327, 8.535, 12.35], [8.998, 1.142, 13.555], [5.394, 5.775, 13.855], [3.523, 3.197, 9.98], [1.594, 2.156, 5.897], [10.28, 0.24, 6.25], [2.362, 7.375, 8.921], [4.606, 7.878, 10.01], [0.996, 7.532, 13.111], [8.092, 7.309, 8.438], [8.801, 1.357, 9.698], [2.296, 1.415, 14.211], [6.501, 2.442, 11.594], [3.715, 9.208, 7.695], [7.167, 3.331, 12.758], [8.446, 6.253, 10.842], [5.203, 6.975, 6.054], [6.24, 4.349, 13.575], [8.313, 3.641, 8.022], [6.74, 0.017, 10.445], [8.338, 0.066, 10.594], [0.012, 2.103, 8.048], [10.407, 7.004, 9.536], [4.516, 6.73, 7.494], [3.172, 1.799, 6.174], [5.078, 5.465, 5.428], [3.427, 1.845, 7.785], [0.266, 5.344, 11.834], [9.777, 3.86, 9.991], [3.462, 0.288, 5.618], [4.916, 3.97, 7.74], [9.137, 0.177, 14.784], [8.678, 0.336, 12.16], [9.313, 2.744, 8.916], [0.407, 6.01, 13.325], [0.502, 9.185, 8.356], [3.895, 9.519, 16.653], [4.077, 4.573, 22.483], [1.601, 2.817, 24.241], [4.41, 6.322, 24.295], [9.659, 2.815, 24.296], [1.601, 6.32, 24.242], [7.405, 8.954, 16.438], [9.194, 6.622, 18.722], [2.967, 9.819, 22.768], [6.85, 9.821, 24.24], [5.555, 8.068, 23.87], [0.303, 4.564, 23.871], [4.077, 1.07, 22.484], [1.549, 8.07, 22.282], [0.302, 8.066, 23.869], [5.563, 5.766, 20.278], [8.01, 10.325, 20.377], [0.305, 1.065, 23.871], [8.218, 9.818, 22.768], [10.182, 6.311, 17.1], [5.735, 3.164, 19.855], [9.329, 1.067, 22.483], [2.887, 2.776, 17.519], [6.8, 8.066, 22.282], [2.001, 4.329, 18.801], [1.601, 9.818, 24.241], [4.193, 5.385, 14.851], [6.851, 6.321, 24.242], [4.114, 2.314, 16.011], [9.312, 0.912, 18.034], [7.321, 4.537, 20.042], [4.282, 4.323, 17.908], [4.087, 1.024, 19.214], [0.978, 8.528, 20.09], [4.002, 4.557, 19.897], [2.966, 6.322, 22.768], [5.552, 1.068, 23.87], [4.409, 9.818, 24.295], [6.847, 2.818, 24.24], [3.896, 9.454, 18.607], [9.457, 1.304, 19.966], [9.66, 6.316, 24.293], [1.55, 4.569, 22.285], [2.071, 8.553, 18.455], [8.216, 2.816, 22.769], [8.217, 6.316, 22.768], [4.407, 2.822, 24.296], [5.412, 9.563, 20.228], [2.743, 9.726, 20.628], [7.354, 5.38, 18.047], [9.327, 4.564, 22.484], [8.064, 2.657, 20.66], [2.967, 2.821, 22.768], [6.799, 1.068, 22.284], [3.048, 2.914, 20.724], [5.552, 4.57, 23.872], [0.785, 4.626, 20.285], [6.797, 4.57, 22.285], [7.962, 6.411, 20.697], [1.55, 1.071, 22.283], [9.328, 8.067, 22.481], [8.064, 9.779, 18.128], [9.834, 8.663, 18.666], [2.805, 6.011, 20.674], [6.019, 1.045, 20.144], [9.401, 4.6, 19.414], [4.078, 8.07, 22.481], [9.659, 9.816, 24.295], [2.108, 1.161, 20.174], [0.242, 6.635, 20.103], [6.157, 7.67, 20.271], [7.42, 7.912, 18.769], [6.284, 7.153, 16.951], [1.641, 3.485, 16.275], [4.669, 10.497, 14.399], [9.717, 4.198, 15.787], [8.161, 8.308, 13.684], [0.342, 10.415, 20.341], [5.867, 8.851, 12.354], [1.377, 5.147, 14.245], [0.458, 2.579, 20.376], [1.15, 10.034, 13.018], [4.839, 7.651, 18.547], [2.38, 6.347, 16.882], [0.772, 10.144, 16.422], [6.367, 3.004, 16.874], [6.633, 0.751, 18.297], [2.95, 3.606, 14.464], [1.756, 1.245, 18.209]]}, "run_times": ["melt and quench of 2 cells with the learned potential PET-MAD, 64 runs (161 atoms): 4,298 to 8,013 s each on 4 vCPUs (AMD EPYC).", "r²SCAN relaxation, 128 runs (161 atoms): 317 to 2,439 s each on 16 vCPUs (AMD EPYC, Intel Xeon).", "HSE06 single point, 4 runs (161 atoms): 705 to 939 s each on 16 vCPUs (AMD EPYC, Intel Xeon)."]}